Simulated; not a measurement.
{"formula": "C17H17NO4Zn", "space_group": "C2", "property": "point defect", "of": {"defect": "N vacancy"}, "method": {"name": "r²SCAN+rVV10 supercell at one k-point, searched from several starting structures in PBEsol, corrected for its size, and set against HSE06's band edges", "program": "VASP 6.6.1, with our DFT code for the band edges and the permittivity, and pydefect 0.10.1 for the correction", "known_error": "Seven anion vacancies' levels were 0.6 eV from measured ones on average; formation energies were 0.5 eV off for Schottky and Frenkel pairs, nearly all in halides, and a like calculation of neutral oxygen vacancies was 0.8 eV off."}, "notes": ["Charges from +3 to −1 were calculated, in a supercell of 160 atoms whose images lie 9.7 Å apart. There, at one mean-value k-point, away from Γ, VASP relaxed eight defect structures with PBEsol, and then, with r²SCAN+rVV10, the best at each charge that the defect held. A relaxation stops, often at its first step in the second functional, once it is predicted to gain under 4 meV more in the first or 8 meV in the second, and that gain is counted. One that runs out of steps may have up to 50 meV left. The size correction (after Kumagai and Oba) uses a static permittivity of 3.2 to 3.5 by axis.", "The remaining notes are on the crystal's structure and ground state.", "The gap in r²SCAN+rVV10 is typically 20 to 30% too narrow, by our tests."], "caution": "Some of these results are doubtful; see the notes after them.", "structure": {"cell": {"a": 32.761, "b": 6.404, "c": 7.316, "beta": 90.54}, "sites": [["N", "4c", 0.1713, -0.0063, 0.1531], ["H", "4c", -0.0089, 0.7253, 0.2815], ["H", "4c", 0.0201, 0.0431, 0.1388], ["H", "4c", 0.0181, 0.3895, 0.7997], ["H", "4c", 0.0361, 0.064, 0.634], ["H", "4c", 0.038, 0.46, 0.4181], ["H", "4c", 0.072, 0.5922, 0.9595], ["H", "4c", 0.0937, 0.0997, 0.1354], ["H", "4c", 0.1065, 0.9314, 0.6452], ["H", "4c", 0.1123, 0.515, 0.4131], ["H", "4c", 0.1435, 0.4611, 0.9633], ["H", "4c", 0.1456, 0.813, 0.9369], ["H", "4c", 0.1568, 0.1338, 0.1605], ["H", "4c", 0.1623, 0.9002, 0.422], ["H", "4c", 0.17, 0.6964, 0.2669], ["H", "4c", 0.1818, 0.0299, 0.695], ["H", "4c", 0.1941, 0.2114, 0.8677], ["H", "4c", 0.2026, 0.5557, 0.514], ["Zn", "4c", 0.2328, 0.0557, 0.2352], ["C", "4c", 0.0239, 0.7485, 0.279], ["C", "4c", 0.0401, 0.927, 0.1997], ["C", "4c", 0.0494, 0.3346, 0.7994], ["C", "4c", 0.0501, 0.6005, 0.3557], ["C", "4c", 0.0593, 0.1509, 0.7083], ["C", "4c", 0.0821, 0.9585, 0.198], ["C", "4c", 0.0796, 0.4479, 0.8897], ["C", "4c", 0.0921, 0.6313, 0.3529], ["C", "4c", 0.0992, 0.0775, 0.7128], ["C", "4c", 0.1085, 0.8112, 0.2742], ["C", "4c", 0.1196, 0.3744, 0.8926], ["C", "4c", 0.1297, 0.187, 0.8067], ["C", "4c", 0.1541, 0.8453, 0.2847], ["C", "4c", 0.1716, 0.0945, 0.8252], ["C", "4c", 0.1718, 0.9145, 0.9654], ["C", "4c", 0.2106, 0.7873, 0.9394], ["C", "4c", 0.2212, 0.4267, 0.4618], ["O", "4c", 0.207, 0.3258, 0.3283], ["O", "4c", 0.2103, 0.6599, 0.8086], ["O", "4c", 0.2409, 0.8207, 0.0415], ["O", "4c", 0.2451, 0.8898, 0.4597]], "relaxed_in": "r²SCAN+rVV10", "starting_structure": "a measured one from the Crystallography Open Database"}, "values": {"host_band_gap_eV": 5.15, "stable_charges": [1, 0, -1], "transition_levels": [{"charges": "+1/0", "above_valence_band_eV": 0.72, "below_conduction_band_eV": 4.43}, {"charges": "0/-1", "above_valence_band_eV": 3.63, "below_conduction_band_eV": 1.51}], "formation_energy_with_fermi_level_at_valence_band_top_eV": {"+1": 0.25, "0": 0.97, "-1": 4.6}, "formation_energy_with_fermi_level_in_mid_gap_eV": 0.97, "growth_for_these_energies": {"chemical_potentials_from_elements_at_0_K_eV": {"N": -0.56}, "in_equilibrium_with": ["the phases into which the crystal would decompose, in its place", "elemental C", "solid CH₄ from the Materials Project", "solid H₂O from the Materials Project", "solid NH₃·H₂O"]}, "unpaired_electrons": {"+1": 0, "0": 1, "-1": 0}, "capture_of_a_carrier": {"charge_before": -1, "captures": "hole", "zero_phonon_line_eV": 3.63, "relaxation_energy_eV": 1.55, "mean_phonon_energy_meV": 53, "huang_rhys_factor": null, "classical_barrier_to_nonradiative_capture_eV": 0.7, "emission_peak_if_radiative_eV": 2.08, "emission_width_at_300_K_eV": 0.77}}, "ground_state": {"method": "r²SCAN+rVV10", "program": "our DFT code", "energy_above_hull_meV_per_atom": 150, "magnetic_order": "none"}, "notes_on_the_results": {"notes": ["Aligned by the mean electrostatic potential, HSE06's valence-band top lies 0.84 eV below r²SCAN+rVV10's, and its conduction-band bottom 0.41 eV above r²SCAN+rVV10's, whose gap is 3.90 eV with the supercell's settings. Unless it is said below, a deep level stays put while those edges move, so its depth changes by that edge's shift.", "At a charge of +1, one H atom nearby moves 1.5 Å, into the empty site, and then has 1 C at 1.19 Å, while one other H atom moves 1.5 Å. At a charge of 0, with one unpaired electron and 34% of the atoms' spin on one C, one H atom nearby moves 1.7 Å, and then has 1 C at 1.08 Å, while one other H atom moves 1.3 Å, and one C and one H have formed a bond of 1.09 Å. At a charge of −1, one H atom nearby moves 1.9 Å, and then has 1 C at 1.10 Å, while 3 other H atoms move 1.1 to 1.6 Å, and one C and one H have formed a bond of 1.09 Å.", "By these energies the crystal can't form from H₂, N₂ and O₂ at 1000 K and 1 bar (−0.71 eV for H, −1.03 eV for N and −1.10 eV for O), so, of the growths that its competing phases allow, the one that needs the least of those gases is taken, whether or not it is the best. These energies put the crystal 150 meV per atom above its competing phases of other formulas, so it is taken as level with them, which narrows the chemical potentials' range or fixes them.", "At a charge of −1 the defect can capture a hole from the valence-band top, which frees 3.63 eV. The atoms then move, by 12.3 amu^½ Å in mass-weighted distance, and give 1.55 eV to phonons, so the emission peaks at 2.08 eV. Of that relaxation, 0.13 eV is the correction for the cell's size, mostly for the ions' polarisation beyond it. The motion and its forces are only those within the cell. By the forces that set off that motion, the phonons' mean energy is 53 meV, and so the Huang–Rhys factor is 29. That makes the band 0.67 eV wide at half its height in the cold, and 0.77 eV at 300 K. The two states' parabolas cross 0.70 eV up, which is the classical barrier to capture without light. Any error in HSE06's gap passes into these energies. Stiff modes rule the phonons' mean energy, and far softer ones the atoms' motion, so that Huang–Rhys factor can't be trusted. The hole is taken from its band's edge, though by this method it first traps itself in this crystal, by 0.49 eV, which would lower the zero-phonon line by as much. In our tests in GaN, this method's emission peaks were 0.15 to 0.9 eV too low.", "With the Fermi level less than 0.54 eV below the conduction-band bottom its energy is below zero, so it would form until it had pushed the Fermi level back. No growth is in equilibrium with so unstable a crystal. Its own atoms' chemical potentials are on average 0.15 eV higher than those that are used, and one element's may be many times that, which would shift the formation energies, but not the levels.", "The level (+1/0) lies inside r²SCAN's own valence band, and would leave the gap if it moved with that edge to HSE06's. Only the nearest neighbours are listed, so longer bonds may be left out. HSE06 often makes so wide a gap too narrow, by a few tenths of an eV or, in the widest, by over 2 eV, so levels may lie further from one edge or both than is given, and one just inside the true gap may be missed. The edges' error also passes into the formation energies of charged states, and of those with a shallow or localised carrier.", "The remaining notes are on the crystal's structure and ground state.", "Its volume ends 6% smaller than in the measured structure from which it began. The calculation leaves out thermal and zero-point expansion."]}, "run_times": {"this_property": ["Our DFT code, r²SCAN single point, 2 runs (80 atoms): 13 s (20 k-points) and 25 s (60 k-points) on 16 vCPUs (AMD EPYC).", "Our DFT code, r²SCAN single point with band energies, 3 runs (80 atoms): from 18 s (20 k-points, bands at 10 k-points) to 29 s (20 k-points, bands at 37 k-points) on 16 vCPUs, summing to 71 s.", "Our DFT code, HSE06 single point with band energies (80 atoms, 9 k-points, bands at 2 k-points): 5.7 min on 16 vCPUs (Intel Xeon).", "Our DFT code, r²SCAN DFPT Γ-point phonons, permittivity and Born charges with their ground state (80 atoms, 20 k-points, further k-points of its own for the field's response): 20 min on 16 vCPUs (Intel Xeon).", "pydefect, finite-size charge corrections, 8 runs: 2 to 4 s each on 4 vCPUs (AMD EPYC), summing to 26 s.", "Its runs, timed or not, include those on the perfect crystal, and any on an element, but not those behind its hull of competing phases."]}}